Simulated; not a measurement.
{"formula": "C26H24N6O4", "space_group": "P-1", "property": "orbital make-up of the electronic states", "method": {"name": "r²SCAN+rVV10, with Löwdin's projections of the states", "program": "our DFT code", "known_error": "In our tests on 61 crystals, our DFT code and VASP agreed within 0.05 eV on a centre and 1 point on a share nine times in ten, but another choice of orbitals often changes a share by 10 to 60% of itself, and typically moves a centre by 0.1 eV, or by 0.3 for an early metal's d and 0.7 for a metal's p."}, "notes": ["Our DFT code projects the states on free atoms' orbitals, made orthogonal by Löwdin's method, and our own script averages over energy, so counts and shares are approximate.", "A shell's centre is the mean energy of the middle 80% of its filled states, over all its element's atoms, and its marks are the means around their 10% and 90% points. Its count includes its share of the bonds, so a formally empty shell has one too.", "What a shell has below the lowest energy that is counted, as in the 2s bands of N, O and F, is left out, so its count can be short.", "Energies are from the valence-band top, and states are counted down to −12 eV. A shell may have gaps between its marks, so its centre is a mean and needn't be a level. Weight in a distant band can pull a mark far out, and the centre too.", "The shares of the highest filled and the lowest empty state are means over any states that are degenerate with them. Those within 0.3 eV can differ, since a flatter band nearby can outweigh that state.", "The rest of the states lies in shells that aren't named, such as most elements' outer s, or in no orbital, as between the atoms.", "The remaining notes are on the crystal's structure and ground state.", "In a crystal of molecules, the gap in r²SCAN+rVV10 was typically 35 to 45% narrower than by G₀W₀ in our tests."], "structure": {"cell": {"a": 6.292, "b": 6.92, "c": 13.872, "alpha": 86.97, "beta": 99.3, "gamma": 113.12}, "sites": [["C", "2i", 0.1065, 0.309, 0.2943], ["C", "2i", 0.0761, 0.7354, 0.9034], ["C", "2i", 0.1384, 0.249, 0.1288], ["C", "2i", 0.1151, 0.6014, 0.5024], ["C", "2i", 0.1083, 0.6754, 0.7382], ["C", "2i", 0.2292, 0.2719, 0.2277], ["C", "2i", 0.1992, 0.6961, 0.8364], ["C", "2i", 0.2824, 0.2299, 0.7319], ["C", "2i", 0.3029, 0.8245, 0.1987], ["C", "2i", 0.3655, 0.2455, 0.8313], ["C", "2i", 0.3872, 0.8431, 0.2975], ["C", "2i", 0.4075, 0.1863, 0.6684], ["C", "2i", 0.4257, 0.779, 0.1337], ["H", "2i", 0.1793, 0.3294, 0.3712], ["H", "2i", 0.1227, 0.2519, 0.7035], ["H", "2i", 0.143, 0.8454, 0.1703], ["H", "2i", 0.2303, 0.219, 0.0753], ["H", "2i", 0.1913, 0.2246, 0.5462], ["H", "2i", 0.2046, 0.6461, 0.6865], ["H", "2i", 0.2586, 0.014, 0.5387], ["H", "2i", 0.2721, 0.2793, 0.8831], ["H", "2i", 0.2941, 0.8783, 0.349], ["H", "2i", 0.3961, 0.2612, 0.2532], ["H", "2i", 0.3643, 0.683, 0.8632], ["H", "2i", 0.4629, 0.2596, 0.5259], ["O", "2i", 0.0902, 0.7727, 0.4849], ["O", "2i", 0.3041, 0.5782, 0.5233], ["N", "2i", 0.1536, 0.7603, 0.0047], ["N", "2i", 0.3251, 0.1696, 0.5641], ["N", "2i", 0.3516, 0.7548, 0.0321]], "relaxed_in": "r²SCAN+rVV10", "starting_structure": "a measured one from the Crystallography Open Database"}, "values": {"filled_shells": {"C 2p": {"electrons_per_atom": 2.7, "centre_eV": -4.97, "lower_mark_eV": -9.6, "upper_mark_eV": -1.2}, "H 1s": {"electrons_per_atom": 0.6, "centre_eV": -6.35, "lower_mark_eV": -9.9, "upper_mark_eV": -3.3}, "O 2p": {"electrons_per_atom": 4.7, "centre_eV": -3.7, "lower_mark_eV": -7.7, "upper_mark_eV": -1.0}, "N 2p": {"electrons_per_atom": 3.4, "centre_eV": -5.6, "lower_mark_eV": -9.2, "upper_mark_eV": -0.3}}, "shares_within_0.3_eV_of_the_valence_band_top_percent": {"N 2p": 60, "C 2p": 21, "H 1s": 2, "the rest": 17}, "shares_within_0.3_eV_of_the_conduction_band_bottom_percent": {"C 2p": 49, "N 2p": 48, "H 1s": 1, "the rest": 3}, "shares_of_the_highest_filled_state_percent": {"N 2p": 65, "C 2p": 16, "H 1s": 1, "the rest": 18}, "shares_of_the_lowest_empty_state_percent": {"C 2p": 50, "N 2p": 46, "the rest": 3}}, "ground_state": {"method": "r²SCAN+rVV10", "program": "our DFT code", "energy_above_hull_meV_per_atom": 229, "magnetic_order": "none"}, "notes_on_the_results": {"notes": ["The remaining notes are on the crystal's structure and ground state.", "Its volume ends 6% smaller than in the measured structure from which it began. The calculation leaves out thermal and zero-point expansion."]}, "run_times": {"this_property": ["Our DFT code, r²SCAN+rVV10 single point with density of states (60 atoms, 60 k-points, 360-point k-mesh for the density of states): 3.1 min on 16 vCPUs (AMD EPYC)."]}}